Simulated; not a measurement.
{"formula": "ZrGe2O6", "space_group": "C2/c", "property": "elastic stiffness", "method": {"name": "r²SCAN, from the stresses under strains of about 1% with the atoms relaxed, at 0 K", "program": "dft", "known_error": "In our tests of r²SCAN on semiconductors and insulators without moments, the bulk modulus was typically 6% from the measured one (167 crystals), and the shear modulus 4%, mostly too high (57)."}, "notes": ["The constants are the independent ones, in Voigt's notation, with x along a and y in the plane of a and b.", "The first three moduli are a polycrystal's, as Hill's means of Reuss's and Voigt's bounds, and they give the sound speeds and the Debye temperature. The hydrostatic bulk modulus is a single crystal's, in the limit of zero pressure. The minimum conductivity is Cahill's estimate of what vibrations alone would carry in the same solid fully disordered, at high temperature, and isn't the crystal's.", "An elastically stable crystal can still have unstable vibrations.", "The remaining notes are on the crystal's structure and ground state.", "The gap in r²SCAN is typically 20 to 30% too narrow, by our tests."], "values": {"bulk_modulus_GPa": 85.6, "shear_modulus_GPa": 46.2, "young_modulus_GPa": 117, "poisson_ratio": 0.27, "elastically_stable": true, "elastic_constants_GPa": {"C11": 139, "C12": 69.5, "C13": 39.9, "C22": 151, "C23": 54.8, "C33": 155, "C44": 36.0, "C55": 40.7, "C66": 69.0, "C15": 0.8, "C25": -2.4, "C35": -4.1, "C46": -5.4}, "density_g_per_cm3": 4.32, "hydrostatic_bulk_modulus_GPa": 85.2, "bulk_modulus_bounds_GPa": [85.2, 85.9], "shear_modulus_bounds_GPa": [44.5, 47.9], "universal_anisotropy_index": 0.38, "bulk_over_shear_modulus": 1.85, "young_moduli_along_x_y_z_GPa": [105, 107, 133], "linear_compressibilities_along_x_y_z_per_TPa": [4.44, 3.06, 4.23], "longitudinal_sound_speed_km_per_s": 5.84, "transverse_sound_speed_km_per_s": 3.27, "mean_sound_speed_km_per_s": 3.64, "debye_temperature_K": 448, "minimum_lattice_thermal_conductivity_W_per_m_K": 1.2}, "structure": {"cell": {"a": 10.239, "b": 9.358, "c": 5.659, "beta": 109.38}, "sites": [["Zr", "4e", 0, 0.1094, 0.25], ["Ge", "8f", 0.2014, 0.4182, 0.2507], ["O", "8f", 0.1159, 0.0618, 0.6303], ["O", "8f", 0.1339, 0.492, 0.9538], ["O", "8f", 0.1455, 0.2426, 0.23]], "relaxed_in": "r²SCAN", "starting_structure": "a calculated one from the Alexandria database"}, "ground_state": {"method": "r²SCAN", "program": "dft", "energy_above_hull_meV_per_atom": 69, "magnetic_order": "none"}, "run_times": {"this_property": ["r²SCAN relaxation in a fixed cell for the elastic constants, 9 runs (18 atoms, 75 k-points): from 8 s (3 steps) to 24 s (6 steps) on 16 vCPUs (AMD EPYC), summing to 2.3 min."]}}